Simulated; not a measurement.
{"formula": "SrRu3O12", "space_group": "R3c", "property": "surface energy and work function", "of": {"face": "(0 1 -1 2)", "terminations": ["O, with O at 0.42 Å and Ru at 1.07 Å beneath it as cut", "O, with O at 0.70 Å and Ru at 1.36 Å beneath it as cut"]}, "method": {"name": "r²SCAN on a slab", "program": "dft", "known_error": "In our r²SCAN tests on four faces of Fe and Ni, work functions were 0.25 to 1.0 eV too low, and Fe's mean surface energy matched measurement; other magnets' are untested."}, "notes": ["The slab was started in the crystal's magnetic order, and no other was tried at the face.", "The surface stress is rough: in our test on one face of a metal, it went from 0.8 to 1.9 N/m with the mesh and the thickness.", "The cut parts a slightly buckled plane of atoms, and a face that ends in the whole plane can have very different values.", "The cut breaks 4.2 Sr–O (2.67 to 2.70 Å) bonds per nm², for the two new faces together.", "The slab's two sides differ, so its energy and stress are their means, and any pair of numbers is in the order of the terminations.", "The slab is bare and stoichiometric. A learned potential (PET-OMat) chose its cut and starting positions, from which r²SCAN relaxed it, with its middle held. A reconstruction may have been missed, and no other thickness was tried.", "The remaining notes are on the crystal's structure and ground state.", "Without a U, r²SCAN can turn an insulating oxide or halide with moments into a metal.", "r²SCAN can give a metal moments that are too large, or that the real one lacks, and can choose the wrong order."], "caution": "Some of these results are doubtful; see the notes after them.", "values": {"mean_surface_energy_J_per_m2": 0.081, "work_function_eV": [5.67, 6.27], "mean_tensile_surface_stress_averaged_over_directions_N_per_m": 0.1, "outer_atoms_move_out_from_slab_middle_A": [{"O": 0.03}, {"O": 0.0}]}, "structure": {"cell": {"a": 8.785, "c": 28.5}, "sites": [["Sr", "6a", 0, 0, 0], ["Ru", "18b", 0.0139, 0.3632, 0.2738], ["O", "18b", 0.0176, 0.4733, 0.3241], ["O", "18b", 0.0773, 0.2325, 0.5619], ["O", "18b", 0.0867, 0.5354, 0.9501], ["O", "18b", 0.0962, 0.5402, 0.5977]], "relaxed_in": "r²SCAN", "starting_structure": "a calculated one from the Alexandria database", "slab": {"atoms": 64, "thickness_A": 13.4, "surface_cell": {"a": 8.79, "b": 10.77, "gamma": 90.0}}}, "ground_state": {"method": "r²SCAN", "program": "dft", "energy_above_hull_meV_per_atom": 127, "magnetic_order": "ferromagnetic", "kind_of_order_is_decided_in_this_method": false}, "notes_on_the_results": {"notes": ["Relaxing moves O atoms by up to 1.7 Å, so the values are of a face that has rearranged, and may no longer end as it was cut.", "The surface energy is so low that long-range dispersion forces, which r²SCAN lacks, may add much to it.", "The atoms of so soft a crystal can stay where the learned potential left them, with forces under the limit, so the outer atoms' moves are unsure.", "Another cut of this face gives 0.094 J/m², as the mean of its two sides.", "The remaining notes are on the crystal's structure and ground state.", "The magnetic order is undecided, since the lowest states are too close to rank with confidence.", "The ground state's Fermi level lies about 0.2 eV above a gap of about 2.5 eV, with 4 electrons between them for every 32 atoms."]}, "run_times": {"this_property": ["The learned potential PET-OMat, first guess at the structure, which DFT may not use (32 atoms): 11 s on 4 vCPUs (AMD EPYC).", "The learned potential PET-OMat, screening and relaxations of candidate slabs, 4 runs: from 2.9 min (at most 96 atoms, 1 face) to 7.7 min (at most 172 atoms, 4 faces) on 16 vCPUs (AMD EPYC), summing to 22 min.", "r²SCAN relaxation in a fixed cell, 4 runs (64 atoms, spin-polarised, cell with vacuum): from 4.6 min (25 k-points, 15 steps) to 14 min (20 k-points, 12 steps) on 16 vCPUs (AMD EPYC), summing to 43 min.", "r²SCAN single point, 7 runs (spin-polarised): from 90 s (32 atoms, 7×7×7 k-mesh) to 9.4 min (64 atoms, 42 k-points, cell with vacuum) on 16 vCPUs (AMD EPYC), summing to 39 min.", "Together these used 27 vCPU-hours.", "These runs were for 4 cuts of its faces together."]}}